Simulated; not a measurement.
{"formula": "Zr2MnGe2", "space_group": "C2/m", "property": "magnetic ground state among collinear orders", "method": {"name": "r²SCAN", "program": "dft", "known_error": "On metals of V to Ni other than oxides and halides in our tests, it told rightly whether a magnet has a net moment or is an antiferromagnet in 82 of 96, made strong magnets' net moments 14% too large on average, and gave moments to 13 of 22 that have no magnetic order. Its competing phases and elements may have used any of our builds. Put on one zero, their energies agreed within 0.13 meV per atom in nine of ten, but about one magnetic run in fifty ended in another state."}, "notes": ["The moments are spins alone, and a site's is that within a sphere whose radius is about 0.4 of its atom's shortest bond.", "A label such as Zr1 counts that element's sites, in the structure's order.", "Plain r²SCAN's moments in the antiferromagnetic metals that we tested were about right where the measured ones are large, but 1 to 2 μB too high where those are about 2 μB or less. Plain r²SCAN also gives moments, small or large, to many metals that have no magnetic order."], "caution": "Some of these results are doubtful; see the notes after them.", "values": {"magnetic_order": "antiferromagnetic", "kind_of_order_is_decided_in_this_method": true, "net_moment_μB_per_formula_unit": 0.0, "site_moments_μB": {"Zr1": [0.15, -0.15], "Zr2": [0.12, -0.12], "Mn": [3.18, -3.18]}, "list_of_orders": [{"order": "the ground state's order (spins opposed in all of the Mn–Mn pairs at 3.06 Å, none at 5.29 Å and all at 6.41 Å)", "energy_meV_per_magnetic_atom": -37}, {"order": "spins opposed in all of the Mn–Mn pairs at 3.06 Å, all at 5.29 Å and all at 6.41 Å", "energy_meV_per_magnetic_atom": -36}, {"order": "spins opposed in all of the Mn–Mn pairs at 3.06 Å, all at 5.29 Å and none at 6.41 Å", "energy_meV_per_magnetic_atom": -33}, {"order": "spins opposed in none of the Mn–Mn pairs at 3.06 Å, all at 5.29 Å and all at 6.41 Å", "energy_meV_per_magnetic_atom": -29}, {"order": "parallel spins", "energy_meV_per_magnetic_atom": 0}]}, "structure": {"cell": {"a": 10.596, "b": 3.887, "c": 9.803, "beta": 118.11}, "sites": [["Zr", "4i", 0.0129, 0, 0.1789], ["Zr", "4i", 0.1924, 0, 0.6075], ["Mn", "4i", 0.2881, 0, 0.1377], ["Ge", "4i", 0.3642, 0, 0.933], ["Ge", "4i", 0.4746, 0, 0.6154]], "relaxed_in": "r²SCAN", "starting_structure": "a calculated one from the Alexandria database"}, "ground_state": {"method": "r²SCAN", "program": "dft", "energy_above_hull_meV_per_atom": 67}, "notes_on_the_results": {"notes": ["By their coarse meshes of k-points, the list's energies can be several meV off.", "Spins are opposed in all of the Mn–Mn pairs at 3.11 Å and in none at 3.89 Å.", "This is the lowest state found from 12 collinear starts. The list's distances and energies, per Mn, are from rougher runs with fewer k-points, on the structure relaxed from parallel spins. With the two compared states relaxed and with the full k-points, this state lies 55 meV per Mn below parallel spins. The list leaves out further states, from −24 up."]}}